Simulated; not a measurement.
{"formula": "Ca2Ir2Zn3", "space_group": "C2/m", "property": "orbital make-up of the electronic states", "method": {"name": "r²SCAN, with Löwdin's projections of the states", "program": "our DFT code", "known_error": "In our tests on 61 crystals, our DFT code and VASP agreed within 0.05 eV on a centre and 1 point on a share nine times in ten, but another choice of orbitals often changes a share by 10 to 60% of itself, and typically moves a centre by 0.1 eV, or by 0.3 for an early metal's d and 0.7 for a metal's p."}, "notes": ["Our DFT code projects the states on free atoms' orbitals, made orthogonal by Löwdin's method, and our own script averages over energy, so counts and shares are approximate.", "A shell's centre is the mean energy of the middle 80% of its filled states, over all its element's atoms, and its marks are the means around their 10% and 90% points. Its count includes its share of the bonds, so a formally empty shell has one too.", "In our tests against measurement (in arXiv:1505.05245 and arXiv:2007.11150), r²SCAN put the d states of Zn and Cd 1.6 to 3.2 eV too high.", "Energies are from the Fermi level, and states are counted down to −12 eV, or −17 for Zn 3d. A shell may have gaps between its marks, so its centre is a mean and needn't be a level. Weight in a distant band can pull a mark far out, and the centre too.", "Densities of states are of both spins, and are converged to about 5%, except beside narrow peaks and in dips. Those at the Fermi level are averaged over about 0.1 eV, so beside a steep edge they take in its tail.", "The empty d shell of Ca is projected on for the shares, and not for the counts.", "The d shell of Ca is wide enough to take in part of the neighbours' states, so its weight at the Fermi level can be too high.", "These states are calculated without spin–orbit coupling, which would split Ir 5d."], "caution": "Some of these results are doubtful; see the notes after them.", "structure": {"cell": {"a": 10.32, "b": 4.189, "c": 7.008, "beta": 116.66}, "sites": [["Ca", "4i", 0.3564, 0, 0.2259], ["Ir", "4i", 0.3714, 0, 0.8035], ["Zn", "2a", 0, 0, 0], ["Zn", "4i", 0.1566, 0, 0.4309]], "relaxed_in": "r²SCAN", "starting_structure": "a calculated one from the Open Quantum Materials Database"}, "values": {"filled_shells": {"Ir 5d": {"electrons_per_atom": 8.7, "centre_eV": -2.27, "lower_mark_eV": -4.3, "upper_mark_eV": -1.0}, "Zn 3d": {"electrons_per_atom": 10.0, "centre_eV": -7.26, "lower_mark_eV": -7.6, "upper_mark_eV": -6.8}}, "states_at_the_fermi_level_per_eV_per_atom": 0.45, "mean_states_per_eV_per_atom_in_ranges_from_the_fermi_level": {"−1.5 to 0 eV": 0.58, "−0.3 to 0 eV": 0.5, "0 to 0.3 eV": 0.43, "0 to 1.5 eV": 0.46}, "shares_at_the_fermi_level_percent": {"Ir 5d": 33, "Ca 3d": 20, "Zn 3d": 1, "the rest": 46}, "states_at_the_fermi_level_per_eV_per_atom_of_its_element": {"Ca 3d": 0.31, "Ir 5d": 0.51, "Zn 3d": 0.015}}, "ground_state": {"method": "r²SCAN", "program": "our DFT code", "energy_above_hull_meV_per_atom": 46, "magnetic_order": "none"}, "notes_on_the_results": {"notes": ["Within 1.5 eV of the Fermi level the density of states, per eV and atom and averaged over about 0.1 eV, is highest (0.95) at −1.15 eV. Within 1.5 eV of the Fermi level it is lowest (0.35) at −0.65 eV.", "The rest of the states lies in shells that aren't named, such as most elements' outer s, or in no orbital, as between the atoms. At the Fermi level it is so large that the named shells are a poor description. Most metals' empty p shells aren't projected on, so their neighbours' counts and shares take in part of that weight."]}, "run_times": {"this_property": ["Our DFT code, r²SCAN single point with density of states, 2 runs (7 atoms, 10×10×10 k-mesh, 18×18×18 k-mesh for the density of states): 51 to 55 s each on 16 vCPUs (AMD EPYC).", "Of these, the runs added for the analysis of the shells (methods run: r²SCAN) used 14 vCPU-minutes.", "Of these, the runs added for the analysis of the Fermi level (methods run: r²SCAN) used 15 vCPU-minutes.", "A calculation may also rest on runs that weren't added for it."]}}